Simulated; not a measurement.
{"formula": "Sc6RuAs2", "space_group": "P-62m", "property": "optical response and colour of a metal", "method": {"name": "r²SCAN", "program": "dft", "known_error": "In our tests on 21 metals, its reflectance near 633 nm missed the measured one by 4 percentage points in the median, but by 19 to 28 in copper, TiN and AuAl₂, and in an earlier test by 38 in VN."}, "notes": ["The spectrum is that of independent particles, without local fields or spin–orbit coupling. The free electrons' damping isn't calculated, but taken as 0.1 eV. The transitions between bands are smeared by 0.1 eV, and their lifetimes, which would smooth peaks and dips, are left out.", "A reflectance is a flat surface's at normal incidence, and the colour is that of its mirror reflection in daylight. They and ε are means over polarisations. The film is free-standing and has that mean ε, and the sunlight is AM1.5G. The sphere is far smaller than the wavelength, and a value for a range is a mean over photon energy. The dip is the lowest clear local minimum from 390 to 750 nm, and its place is only rough.", "These are the figures of the magnetic order that is given, and can change much with that order. The plasma energy and colour can be far off if the moments are false. Its magnetic order, with its orbitals, has less symmetry than the structure, and so adds to any difference between polarisations. Domains, or warmth, would average that part out.", "The lowest plasmon is taken as the first energy at which ε₁ rises through zero with an ε₂ under 2, or under 5 if that zero is sharp. The strongest peak of energy loss can lie far higher. Over 8 eV ε₁ often grazes zero, so the plasmon can be many eV wide, and another zero could have counted. Its energy hasn't been tested against measurement."], "caution": "The crystal's structure or ground state is in some doubt; see the notes after the results.", "structure": {"cell": {"a": 7.337, "c": 3.889}, "sites": [["Sc", "3f", 0.406, 0, 0], ["Sc", "3g", 0.7546, 0, 0.5], ["Ru", "1a", 0, 0, 0], ["As", "2d", "1/3", "2/3", 0.5]], "relaxed_in": "r²SCAN", "starting_structure": "a calculated one from the Open Quantum Materials Database"}, "values": {"unscreened_plasma_energy_of_free_electrons_eV": 1.68, "polarisation_of_plasmon_and_onset": "along c", "lowest_plasmon_eV": 15.56, "interband_onset_eV": null, "reflectance_percent": {"450 nm": 40, "550 nm": 35, "633 nm": 44, "650 nm": 46}, "permittivity_at_633_nm": {"ε1": -0.08, "ε2": 11}, "dip_in_reflectance": {"wavelength_nm": 550, "reflectance_percent": 35}, "interband_ε2": {"0.5 eV": 58, "0.75 eV": 43, "1 eV": 28, "1.25 eV": 26, "1.5 eV": 23, "2 eV": 10, "3 eV": 14, "5 eV": 7.7}, "plasmonic_quality_−ε1/ε2_at_633_nm": 0.01, "colour_CIELAB": {"L*": 67, "a*": 7, "b*": -4, "C*": 8}, "sunlight_absorbed_by_an_opaque_piece_percent": 50, "daylight_through_a_10_nm_film_percent": 41, "width_of_hyperbolic_range_eV": null, "absorption_of_a_small_sphere_in_water_um2_per_um3": {"400 to 700 nm": 15, "700 to 1350 nm": 6.2}, "mean_interband_ε2_from_800_to_2500_nm": 34}, "ground_state": {"method": "r²SCAN", "program": "dft", "energy_above_hull_meV_per_atom": 18, "magnetic_order": "ferromagnetic", "kind_of_order_is_decided_in_this_method": false}, "notes_on_the_results": {"notes": ["The free electrons' plasma energy is 1.68 eV (1.4 across c and 2.2 along c). The plasmon is given for light polarised along c, where the crystal conducts best. That polarisation's ε₁ first rises through zero at 0.32 eV, but with an ε₂ of 87 that is too damped to count as a plasmon. The lowest zero that is sharp, or has little loss, is the plasmon at 15.56 eV.", "Up to 8 eV, the mean ε₂ of the transitions between bands has a local peak of 16 at 3.2 eV. For light polarised along c, the ε₂ of the transitions between bands is already over 1 at 0.3 eV, the lowest energy that is looked at, so no onset is given. A clear window, in which it stays under 1 just above the plasmon, is looked for only where the plasmon lies under 5 eV.", "At 633 nm, by axis, ε is 0.16 + 11i across c and −0.55 + 11i along c. Depending on the polarisation, it reflects 43% across c and 45% along c, a contrast of 2 points.", "Between 0.5 and 5 eV, a small sphere of it in water absorbs with its most prominent peak at 2.04 eV, where its cross-section for each volume is 18 μm² per μm³ and ε is 0.50 + 9.4i for the polarisation that absorbs most. By 5 eV that cross-section has risen further, to 66. The sphere's plasmon needs ε₁ near −3.5 and a small ε₂.", "From 0.48 eV to 1.02 eV, ε₁ is negative for one polarisation and positive for another, and that is the widest of several such stretches. But to count as hyperbolic it has to be larger in size than ε₂ in both, and no such range is 0.05 eV wide. Within that stretch it comes nearest at 0.68 eV, where ε is 12 + 50i across c and −5.6 + 44i along c.", "The order of its spins splits polarisations that the structure makes alike, so its contrast between polarisations and any hyperbolic range may owe something to that order, and aren't given as values.", "The remaining notes are on the crystal's structure and ground state.", "The magnetic order is undecided, since the lowest states are too close to rank with confidence. DFT often gives a metal weak moments that the real one lacks, so this one's may not be real.", "In its magnetic order, a distortion shifts atoms by up to 0.08 Å, which is averaged out in the structure that is given."]}, "run_times": {"this_property": ["r²SCAN single point with independent-particle optics (9 atoms, 624 k-points, 146 bands, k·p interpolation between the k-points, spin-polarised): 2.5 min on 16 vCPUs (AMD EPYC)."]}}